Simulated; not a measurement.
{"formula": "LaNiZn2", "space_group": "Cmcm", "property": "electric field gradients and quadrupole couplings", "method": {"name": "r²SCAN", "program": "our DFT code", "known_error": "In our tests on 74 crystals, 83 quadrupole couplings of various elements lay typically 10% from the measured ones, and within 25% four times in five, though small ones can be far off."}, "notes": ["The gradients are for atoms at rest. Vzz is the tensor's principal value of largest size. A coupling is the size of eQVzz/h, for the isotope's tabulated quadrupole moment Q (Stone, IAEA, INDC(NDS)-0833, 2021).", "The gradient at Ni is less sure than the known error says. In our repeats of gradients over 0.3 × 10²¹ V/m² that passed our other checks, our DFT code's and VASP's sizes differed by over a quarter at 17 of 48 sites of Ni and 12 of 44 of Ir, against 4% of all others."], "caution": "Some of these results are doubtful; see the notes after them.", "structure": {"cell": {"a": 4.111, "b": 9.721, "c": 7.359}, "sites": [["La", "4c", 0, 0.0532, 0.25], ["Ni", "4c", 0, 0.7859, 0.25], ["Zn", "8f", 0, 0.3361, 0.0548]], "relaxed_in": "r²SCAN", "starting_structure": "a calculated one from the Open Quantum Materials Database"}, "values": {"sites": {"La": {"Vzz_1e21_V_per_m2": -7.56, "asymmetry": 0.18, "Vzz_axis": "along a", "isotope": "139La", "quadrupole_coupling_size_MHz": 37.7, "highest_NQR_line_MHz": 8.04}, "Ni": {"Vzz_1e21_V_per_m2": 9.51, "asymmetry": 0.05, "isotope": "61Ni", "quadrupole_coupling_size_MHz": 37.3, "highest_NQR_line_MHz": 18.6}, "Zn": {"Vzz_1e21_V_per_m2": 2.95, "asymmetry": 0.3, "isotope": "67Zn", "quadrupole_coupling_size_MHz": 8.69, "highest_NQR_line_MHz": 2.56}}}, "ground_state": {"method": "r²SCAN", "program": "our DFT code", "energy_above_hull_meV_per_atom": 0, "magnetic_order": "none"}, "notes_on_the_results": {"notes": ["At Ni and Zn, a coarser mesh of k-points may change the gradient by up to a quarter, or by 0.04 × 10²¹ V/m² where it is small."]}, "run_times": {"this_property": ["Our DFT code, r²SCAN single point with electric field gradients, 2 runs (8 atoms): 19 s (1,344 k-points) and 31 s (2,880 k-points) on 16 vCPUs (AMD EPYC)."]}}